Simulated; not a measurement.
{"formula": "ZrTi2Te", "space_group": "Cmcm", "property": "magnetic ground state among collinear orders", "method": {"name": "r²SCAN", "program": "dft", "known_error": "On metals with no moment on V to Ni or in an f shell in our tests, it told rightly whether a magnet has a net moment or is an antiferromagnet in 4 of 7, gave moments to 7 of 18 that have no magnetic order, and made weak magnets' moments several times too large. Its competing phases and elements may have used one too. Put on one zero, their energies agreed within 0.13 meV per atom in nine of ten, but about one magnetic run in fifty ended in another state."}, "notes": ["The moments are spins alone, and a site's is that within a sphere whose radius is about 0.4 of its atom's shortest bond.", "A label such as Ti1 counts that element's sites, in the structure's order.", "The values with spin–orbit coupling rest on a further run, with no atom moved and the spins started along c. All the others leave it out.", "r²SCAN can give a metal moments that are too large, or that the real one lacks, and can choose the wrong order."], "caution": "Some of these results are doubtful; see the notes after them.", "structure": {"cell": {"a": 3.874, "b": 19.984, "c": 4.11}, "sites": [["Zr", "4c", 0, 0.1965, 0.25], ["Ti", "4c", 0, 0.5559, 0.25], ["Ti", "4c", 0, 0.9478, 0.25], ["Te", "4c", 0, 0.3429, 0.25]], "relaxed_in": "r²SCAN", "starting_structure": "a calculated one from the Alexandria database"}, "values": {"magnetic_order": "antiferromagnetic", "kind_of_order_is_decided_in_this_method": true, "net_moment_μB_per_formula_unit": 0.0, "site_moments_μB": {"Zr": [0.05, -0.05], "Ti1": [0.73, -0.73], "Ti2": [0.64, -0.64]}, "with_spin_orbit": {"sizes_of_spin_moments_μB": {"Ti": {"from": 0.64, "to": 0.75}}}, "without_it_on_the_same_k_points": {"sizes_of_spin_moments_μB": {"Ti": {"from": 0.64, "to": 0.75}}}, "list_of_orders": [{"order": "the ground state's order (spins opposed in none of the Ti1–Ti2 pairs at 2.82 Å and all at 2.85 Å)", "energy_meV_per_magnetic_atom": -18.7}, {"order": "no moments", "energy_meV_per_magnetic_atom": 0}]}, "ground_state": {"method": "r²SCAN", "program": "dft", "energy_above_hull_meV_per_atom": 4}, "notes_on_the_results": {"notes": ["By their coarse meshes of k-points, the list's energies can be several meV off.", "Spins are parallel out to 2.82 Å, and opposed in all of the Ti1–Ti2 pairs at 2.90 Å and in all of the Ti2–Ti2 pairs at 2.93 Å. The spins form alternating (010) layers, 2.2 to 7.8 Å apart.", "This is the lowest state found from 11 collinear starts. The list's distances and energies, per Ti, are from rougher runs with fewer k-points, on the structure relaxed from parallel spins. With the two compared states relaxed and with the full k-points, this state lies 27 meV per Ti below the state without moments."]}}